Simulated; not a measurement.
{"subject": "a clean grain boundary", "material": "Ti (hcp)", "boundary": "(20-25)[1-210] symmetric tilt boundary", "method": "Plane-wave PAW DFT in our DFT code, at 0 K, without vibrations or spin–orbit coupling. The cell is a periodic bicrystal of 68 atoms, with two equivalent boundaries about 13 Å apart. r²SCAN relaxed its atoms (to 0.01 eV/Å, from a shaken start in place of the program's test for saddles) and its third vector, with the other two held at r²SCAN's bulk lattice. The boundary's energy is the bicrystal's excess over the perfect crystal, on the same k-points in the plane. The work of separation is the energy to part one boundary into two faces in the same repeat, so it has no plastic work and no larger reconstruction. The faces are as the cut leaves them, and may keep part of the boundary. r²SCAN relaxed the faces on a coarser mesh, and their energy is on the bicrystal's. The values in PBEsol and RPBE are single points on r²SCAN's structures, scaled evenly to each method's own bulk volume. The bicrystal's mesh has 80 k-points, a Gaussian smearing of 0.15 eV is extrapolated to none, and the smooth cutoff's middle is 450 eV in r²SCAN, 450 eV in PBEsol and 450 eV in RPBE. The search for lower electronic states was on for these energies.", "search": "Potentials only proposed the structures. 919 trials, many with annealing, varied the grains' slide and the boundary's number of atoms, in repeats of up to 2 coincidence cells. Most ran on the learned potential NEP89, and the learned potential PET-MAD ranked the best. The first two searches, which were independent, ended on the same energy. r²SCAN relaxed 3 candidates, and this is the lowest that ended soundly, or the simplest within 0.003 J/m² plus 0.7% of it. The cut is the weakest that the potential found among 46 flat and wavy ones, with the two weakest compared in r²SCAN.", "lab_check": "This sort missed its lab check, of clean boundaries in metals. The median of three of our higher-energy boundaries stood for a polycrystal. The energies were measured hot, and ours are at 0 K. Works of separation are unchecked.", "our_tests": "These are of samples from all our crystals. Of 62 boundaries searched again, about three times as long and from other seeds, 4 fell by 3 to 5% in energy and no other by over 1%. In 30, grains 1.7 times as thick changed the energy by 1.3% on average (at most 6.5%), and the excess volume by 0.03 Å (10% of its mean). Relaxing 13 again, with no symmetry and the program's own tolerances and test for saddles, left 12 within 0.5%, while one grain of the other transformed. On six, VASP's r²SCAN was within 3% of our DFT code's in the work of separation, and in the energy within 4%, or 0.003 J/m² for a twin of 0.02.", "doubts": ["In our r²SCAN single points the ω phase lies about 15 meV an atom below hcp, so an ω-like core would be favoured.", "Some of these results are doubtful; see the notes after them."], "geometry": {"relation": "The upper grain is the lower one turned by 180° about the boundary's normal.", "disorientation_deg": 72, "lower_grain's_directions": {"x": "[1-210]", "y": "[50-5-4]"}, "r²SCAN_lattice_constants_A": [2.936, 2.936, 4.638], "in_series": ["symmetric tilt about [1-210], at 72° (the tilt angle, which is 0° on (0001))"]}, "boundary_energy_J_m2": {"r²SCAN": 0.675, "PBEsol": 0.618, "RPBE": 0.597}, "work_of_separation_J_m2": {"r²SCAN": 3.5, "PBEsol": 3.82, "RPBE": 3.13}, "agreement": "The methods agree on the sign of the boundary's energy, and span 12% of r²SCAN's value. The methods agree on the sign of the work of separation, and span 20% of r²SCAN's value.", "r²SCAN_plain_faces": {"about": "r²SCAN relaxed the perfect crystal's slab, 14 Å thick or more and in its smallest repeat, at the flat cut on this plane that the potential found weakest. Where the grains' planes differ, it's the mean of their two slabs. The work to those faces is the work of that cleaving less the boundary's energy.", "work_of_cleaving_the_perfect_crystal_J_m2": 4.18, "work_of_separation_to_those_faces_J_m2": 3.5}, "r²SCAN_form": {"about": "A bond joins atoms within 3.52 Å. An atom is disturbed if its nearest shells, of twelve or more atoms, lie, as a root mean square, over a tenth of the shortest bond from their places in either grain. A hole's radius is the distance from its middle to the nearest nucleus. Counts are for one boundary.", "excess_volume_A3_per_A2": 0.1, "repeat_in_coincidence_cells": 1, "repeat's_area_A2": 46.2, "the_boundary's_plane_is": "a mirror", "disturbed_atoms_per_nm2": 17.3, "net_bonds_missing_per_nm2": 2.2, "bonds_cut_in_separation_per_nm2": 47.6, "shortest_distances_A": {"bicrystal": {"Ti–Ti": 2.68}, "bulk": {"Ti–Ti": 2.87}}, "roomiest_hole's_radius_A": {"bicrystal": 2.26, "bulk": 2.05}}, "r²SCAN_sites": {"about": "The 12 most disturbed of the boundary's unlike sites, and then the bulk's.", "columns": ["element", "height_over_the_boundary_A", "in_each_repeat", "bonds", "shortest_bond_A", "mean_bond_A", "voronoi_volume_A3"], "rows": [["Ti", 0.0, 1, 12, 2.94, 3.0, 19.4], ["Ti", 0.0, 1, 12, 2.81, 2.86, 16.5], ["Ti", 0.0, 1, 11, 2.72, 2.8, 16.1], ["Ti", 1.4, 2, 11, 2.72, 2.88, 17.8], ["Ti", 0.0, 1, 13, 2.82, 3.04, 19.1], ["Ti", 2.07, 2, 12, 2.72, 2.91, 17.2], ["Ti", 3.2, 2, 12, 2.68, 2.94, 17.7], ["Ti", 2.61, 2, 12, 2.87, 2.93, 17.8], ["Ti", 1.44, 2, 12, 2.88, 2.97, 18.4], ["Ti", 4.06, 2, 12, 2.68, 2.93, 17.6], ["Ti", 4.11, 2, 12, 2.72, 2.9, 17.1], ["Ti", 1.43, 2, 12, 2.77, 2.86, 16.5], ["Ti", "bulk", null, 12, 2.87, 2.9, 17.3]]}, "r²SCAN_other_forms": [{"repeat_in_coincidence_cells": 1, "boundary_energy_J_m2": 0.679, "excess_volume_A3_per_A2": 0.04}, {"repeat_in_coincidence_cells": 1, "boundary_energy_J_m2": 0.686, "excess_volume_A3_per_A2": 0.06}], "r²SCAN_structure": {"about": "The relaxed bicrystal, in Cartesian Å. One boundary lies at z = 12.83, and the other at about 0.", "cell": [[2.936, 0.0, 0.0], [-1.468, 15.737, 0.0], [0.0, 0.0, 25.67]], "atoms": ["Ti 1.47 9.66 0.00", "Ti 1.47 5.41 0.00", "Ti 0.00 0.65 0.00", "Ti 1.47 12.49 0.00", "Ti 1.47 2.68 1.40", "Ti 0.00 14.42 1.43", "Ti 0.00 7.55 1.44", "Ti 0.00 11.51 2.07", "Ti 0.00 4.91 2.61", "Ti 0.00 0.74 2.81", "Ti 1.47 9.45 3.20", "Ti 1.47 13.59 3.63", "Ti 1.47 6.91 4.06", "Ti 1.47 2.90 4.11", "Ti 0.00 11.50 4.90", "Ti 0.00 15.70 5.08", "Ti 0.00 4.93 5.54", "Ti 0.00 8.85 5.72", "Ti 1.47 13.59 6.41", "Ti 0.00 2.14 6.43", "Ti 1.47 6.89 7.12", "Ti 1.47 10.81 7.29", "Ti 1.47 0.04 7.76", "Ti 1.47 4.24 7.94", "Ti 0.00 12.84 8.72", "Ti 0.00 8.83 8.77", "Ti 0.00 2.15 9.21", "Ti 0.00 6.28 9.63", "Ti 1.47 14.99 10.02", "Ti 1.47 10.83 10.23", "Ti 1.47 4.23 10.76", "Ti 1.47 8.19 11.39", "Ti 1.47 1.32 11.41", "Ti 0.00 13.06 11.43", "Ti 0.00 6.07 12.83", "Ti 0.00 10.33 12.83", "Ti 1.47 15.09 12.83", "Ti 0.00 3.25 12.83", "Ti 0.00 13.06 14.24", "Ti 1.47 1.32 14.26", "Ti 1.47 8.19 14.28", "Ti 1.47 4.23 14.91", "Ti 1.47 10.83 15.44", "Ti 1.47 14.99 15.65", "Ti 0.00 6.28 16.04", "Ti 0.00 2.15 16.46", "Ti 0.00 8.83 16.90", "Ti 0.00 12.84 16.95", "Ti 1.47 4.24 17.73", "Ti 1.47 0.04 17.91", "Ti 1.47 10.81 18.38", "Ti 1.47 6.89 18.55", "Ti 0.00 2.14 19.24", "Ti 1.47 13.59 19.26", "Ti 0.00 8.85 19.95", "Ti 0.00 4.93 20.13", "Ti 0.00 15.70 20.59", "Ti 0.00 11.50 20.77", "Ti 1.47 2.90 21.56", "Ti 1.47 6.91 21.61", "Ti 1.47 13.59 22.04", "Ti 1.47 9.45 22.47", "Ti 0.00 0.74 22.86", "Ti 0.00 4.91 23.06", "Ti 0.00 11.51 23.60", "Ti 0.00 7.55 24.23", "Ti 0.00 14.42 24.24", "Ti 1.47 2.68 24.27"]}, "notes_on_the_results": {"doubts": ["The grains are distorted even in their middles (an atom's neighbours lie up to 0.14 Å from their places), so the two boundaries interact. ", "Its other forms may differ from it only in their grains' thickness.", "In r²SCAN, PBEsol and RPBE the cleaved cell is spin-polarised."]}, "run_times": ["search for the boundary's low forms, on the learned potential NEP89 (in LAMMPS) and the learned potential PET-MAD, 2 runs: 320 to 327 s each on 16 vCPUs (AMD EPYC).", "r²SCAN relaxation of the bulk, in our DFT code (2 atoms): 21 s on 16 vCPUs (AMD EPYC).", "r²SCAN relaxation of one form of the boundary, with single points of it and of the perfect crystal, in our DFT code, 3 runs (68 atoms): 765 to 896 s each on 16 vCPUs (Intel Xeon).", "r²SCAN single points of the bicrystal and the perfect crystal, in our DFT code (68 atoms): 6,161 s on 16 vCPUs (Intel Xeon).", "search for the weakest cut, on the learned potential PET-MAD (68 atoms): 98 s on 16 vCPUs (AMD EPYC).", "r²SCAN relaxation and single point of the cleaved cell, in our DFT code, 2 runs (38 to 68 atoms): 200 to 723 s each on one H100.", "r²SCAN relaxation and single point of the cleaved cell, in our DFT code (68 atoms): 30,174 s on 16 vCPUs (Intel Xeon).", "PBEsol relaxation of the bulk, in our DFT code (2 atoms): 16 s on 16 vCPUs (AMD EPYC).", "PBEsol single points of the bicrystal and the perfect crystal, in our DFT code (68 atoms): 32 s on one H100.", "PBEsol single point of the cleaved cell, in our DFT code (68 atoms): 79 s on one H100.", "RPBE relaxation of the bulk, in our DFT code (2 atoms): 20 s on 16 vCPUs (AMD EPYC).", "RPBE single points of the bicrystal and the perfect crystal, in our DFT code (68 atoms): 37 s on one H100.", "RPBE single point of the cleaved cell, in our DFT code (68 atoms): 182 s on one H100.", "r²SCAN single points of the bicrystal and the perfect crystal, in our DFT code, 2 runs (68 atoms): 90 to 180 s each on one H100.", "search for the perfect crystal's weakest flat cut, on the learned potential PET-MAD (38 atoms): 40 s on 8 vCPUs (AMD EPYC)."]}